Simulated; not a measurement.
{"formula": "Y3C2", "space_group": "R-3c", "property": "orbital make-up of the electronic states", "method": {"name": "r²SCAN, with Löwdin's projections of the states", "program": "our DFT code", "known_error": "In our tests on 61 crystals, our DFT code and VASP agreed within 0.05 eV on a centre and 1 point on a share nine times in ten, but another choice of orbitals often changes a share by 10 to 60% of itself, and typically moves a centre by 0.1 eV, or by 0.3 for an early metal's d and 0.7 for a metal's p."}, "notes": ["Our DFT code projects the states on free atoms' orbitals, made orthogonal by Löwdin's method, and our own script averages over energy, so counts and shares are approximate.", "A shell's centre is the mean energy of the middle 80% of its filled states, over all its element's atoms, and its marks are the means around their 10% and 90% points. Its count includes its share of the bonds, so a formally empty shell has one too.", "Energies are from the Fermi level, and states are counted down to −17 eV. A shell may have gaps between its marks, so its centre is a mean and needn't be a level. Weight in a distant band can pull a mark far out, and the centre too.", "Densities of states are of both spins, and are converged to about 5%, except beside narrow peaks and in dips. Those at the Fermi level are averaged over about 0.1 eV, so beside a steep edge they take in its tail.", "The rest of the states lies in shells that aren't named, such as most elements' outer s, or in no orbital, as between the atoms. Most metals' empty p shells aren't projected on, so their neighbours' counts and shares take in part of that weight.", "The d shell of Y is wide enough to take in part of the neighbours' states, so its weight in the filled states and at the Fermi level can be too high."], "caution": "The crystal's structure or ground state is in some doubt; see the notes after the results.", "structure": {"cell": {"a": 6.195, "c": 17.762}, "sites": [["Y", "18e", 0.3127, 0, 0.25], ["C", "12c", 0, 0, 0.1561]], "relaxed_in": "r²SCAN", "starting_structure": "a calculated one from the Alexandria database"}, "values": {"filled_shells": {"Y 4d": {"electrons_per_atom": 1.9, "centre_eV": null, "lower_mark_eV": null, "upper_mark_eV": -0.6}, "C 2p": {"electrons_per_atom": 3.4, "centre_eV": -1.89, "lower_mark_eV": -3.1, "upper_mark_eV": -1.0}}, "states_at_the_fermi_level_per_eV_per_atom": 0.4, "mean_states_per_eV_per_atom_in_ranges_from_the_fermi_level": {"−1.5 to 0 eV": 0.6, "−0.3 to 0 eV": 0.33, "0 to 0.3 eV": 0.38, "0 to 1.5 eV": 0.64}, "shares_at_the_fermi_level_percent": {"Y 4d": 67, "C 2p": 21, "the rest": 12}, "states_at_the_fermi_level_per_eV_per_atom_of_its_element": {"Y 4d": 0.45, "C 2p": 0.21}}, "ground_state": {"method": "r²SCAN", "program": "our DFT code", "energy_above_hull_meV_per_atom": 97, "magnetic_order": "ferromagnetic"}, "notes_on_the_results": {"notes": ["Part of Y 4d lies far down, among the s bands, which pull its lower mark down to −8.0 eV, and can pull its centre too, which comes out at −2.40 eV, so neither is given as a value.", "Within 1.5 eV of the Fermi level the density of states, per eV and atom and averaged over about 0.1 eV, is highest (1.33) at −1.30 eV. It stays above half of that from −2.48 to −0.98 eV, which reaches beyond those 1.5 eV. Within 1.5 eV of the Fermi level it is lowest (0.19) at −0.70 eV.", "The remaining notes are on the crystal's structure and ground state.", "Another structure of this formula, one from Alexandria in space group P-3m1, lies 87 meV per atom below the crystal.", "DFT often gives a metal weak moments that the real one lacks, so this one's may not be real."]}, "run_times": {"this_property": ["Our DFT code, r²SCAN single point with density of states (10 atoms, 7×7×7 k-mesh, 13×13×13 k-mesh for the density of states, spin-polarised): 46 s on 16 vCPUs (AMD EPYC)."]}}